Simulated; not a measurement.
{"subject": "Diffusion of Si along the coincidence interface of Mo(110) with Si-terminated 3C-SiC(111)", "series": ["Solutes and the host's own atoms diffusing along the coincidence interface of Mo(110) with Si-terminated 3C-SiC(111), in which the moving element changes", "Diffusion of Si along interfaces of Mo (bcc), in which the liner or cap changes"], "method": "Plane-wave PAW r²SCAN, at a cutoff of 450 eV, with no spin–orbit coupling, zero-point energy, tunnelling or entropy. The periodic cell has 150 sites and one defect, 8.2 Å from its images. Its size is fixed, as are the atoms at its second interface, 13.0 Å away through the Mo and 10.1 Å on the other side. The perfect crystal's cell has 128 sites, and meshes that are about as dense. A learned potential proposed the defect's forms and the hops between them, some of several atoms at once, from 4.5 Å into the Mo, where heights are negative, to 1.0 Å beyond the interface. The guest wasn't tried on the sites of the SiC or inside that, where it may lie lower. An optimiser of ours then relaxed on r²SCAN's forces the forms that might be lowest, and the forms and saddles of the lowest routes, aiming at 0.03 eV/Å, on 5 k-points and with a Gaussian smearing of 0.25 eV. Those runs had no spin. It passed by those of the host's hops that the potential, corrected by the case's DFT results, put about 0.3 eV or more under their route's top. Hops in which atoms pass from site to site in a ring round the cell were left out. Each relaxed hop was traced from end to end, in steps that move no atom by more than about 1 Å, so a short one may have no points but its ends and its top. No frequencies were calculated. Each energy is a single point on 30 k-points, with a search for lower electronic states, extrapolated from a smearing of 0.15 eV. There the program solves a few k-points and interpolates to the rest, and the search's trials take a coarser mesh. The other methods are such single points on r²SCAN's deciding structures, on 30 k-points, scaled to their own volume of Mo: PBEsol (390 eV, lengths × 0.9932) and RPBE (390 eV, lengths × 1.008). Lengths, charges and moments are r²SCAN's. A route is a chain of hops that carries Si on without end, at least partly along the named direction, and its migration barrier is its highest point over that defect's lowest form. A guest and its vacancy or extra atom travel together, within about half the cell's width, so routes on which they part are left out. Each activation energy counts from the lowest state in its own cell, so where the interface binds the mover it can have a higher one than the crystal and still carry more. An activation energy adds the cost of forming that defect from the lowest state of Si in the same cell, with the host's atoms taken from or given to the perfect crystal.", "known_errors": "In random cases without a gap, a second search, twice as hard and on another potential, changed the easiest direction's value by 0.03 eV on average (2% of the mean value), and by over 0.1 eV in 4 of 32, and the other direction's by 0.02 eV on average (1% of the mean value), and by over 0.1 eV in 3 of 32. In tests, mostly of metals' grain boundaries, a new search in a cell of about twice the area changed the easiest direction's value by 0.15 eV on average (8% of the mean value), and by over 0.1 eV in 7 of 12, and the other direction's by 0.13 eV on average (6% of the mean value), and by over 0.1 eV in 3 of 11. One ordered boundary or interface at 0 K isn't a real one, which is more disordered and has many routes.", "lab_check": "This sort missed its lab check, of activation energies along wires' interfaces. Differences between liners or caps were off by 0.39 eV, or 128% of their measured size. Real liners and caps are often amorphous, and ours are crystals.", "clean_interface": {"method": "r²SCAN", "surface_cells_of_wire_and_partner": [6, 5], "angle_between_their_shortest_lattice_vectors_deg": 19.5, "wire_strain_percent": 0, "partner_principal_strains_percent": [2.3, 0.2], "wire_thickness_A": 13.0, "partner_thickness_A": 10.2, "wire_atoms_in_a_full_layer": 12, "wire_atoms_added_at_the_interface": -2, "wires_outer_layers": [{"atoms": 10, "spacing_from_the_partners_first_layer_A": 1.9}], "pairs_across_the_interface": {"Mo-C": {"shortest_A": 2.52, "within_2.76_A": {"pairs_per_nm2": 11.9, "mean_A": 2.53}}, "Mo-Si": {"shortest_A": 2.52, "within_3.18_A": {"pairs_per_nm2": 35.6, "mean_A": 2.62}}}, "work_of_separation_J_m2": 4.15, "parted_face": "The faces keep the interface's own arrangement or number of atoms, so they aren't both perfect.", "work_of_adhesion_against_a_perfect_face_J_m2": 3.71, "work_of_parting_one_layer_within_the_wire_J_m2": 5.89, "found_by": "learned potentials' searches over translations and the number of the wire's atoms, with the lowest forms relaxed in r²SCAN. The orientation and termination were chosen, and the interface was kept sharp."}, "doubts": ["Some of these results are doubtful; see the notes after them."], "in_the_perfect_crystal": [{"defect": "Si on a site", "searched": {"PET-MAD": {"starts": 5, "forms": 1}, "r²SCAN": {"forms": 1}}, "forms": [{"form": "A", "Si": {"neighbours_A": {"Mo": [2.73, 2.74, 2.74, 2.74, 2.74, 2.74, 2.74, 2.74, 3.11, 3.11, 3.11, 3.11, 3.11, 3.11]}, "next_atom_beyond_those_A": 4.46, "Voronoi_volume_A3": 15.6, "from_the_nearest_Mo_site_A": 0.0, "Bader_charge_e": -0.56}, "over_the_lowest_form_eV": {"r²SCAN": 0.0}}], "lowest_form_over_the_lowest_state_of_Si_here_eV": {"r²SCAN": 0.0, "PBEsol": 0.0, "RPBE": 0.0}}, {"defect": "Si in place of Mo, with one Mo vacancy", "searched": {"PET-MAD": {"starts": 25, "forms": 6, "paths": 15}, "r²SCAN": {"forms": 2, "paths": 2}}, "forms": [{"form": "A", "Si": {"neighbours_A": {"Mo": [2.7, 2.7, 2.7, 2.76, 2.76, 2.76, 2.83, 3.02, 3.02, 3.02, 3.18, 3.18, 3.18]}, "next_atom_beyond_those_A": 4.35, "Voronoi_volume_A3": 17.2, "from_the_nearest_Mo_site_A": 0.11, "Bader_charge_e": -0.55}, "emptiest_Mo_site_before_it_was_emptied": {"neighbours_A": {"Mo": [2.73, 2.73, 2.73, 2.73, 2.73, 2.73, 2.73, 2.73, 3.15, 3.15, 3.15, 3.15, 3.15, 3.15]}, "next_atom_beyond_those_A": 4.46, "Voronoi_volume_A3": 15.6}, "nearest_atom_to_that_site_now_A": 2.62, "Si_to_that_A": 2.62, "over_the_lowest_form_eV": {"r²SCAN": 0.0}}, {"form": "B", "Si": {"neighbours_A": {"Mo": [2.72, 2.72, 2.72, 2.72, 2.74, 2.74, 2.74, 2.74, 3.1, 3.1, 3.1, 3.1, 3.13]}, "next_atom_beyond_those_A": 4.42, "Voronoi_volume_A3": 15.8, "from_the_nearest_Mo_site_A": 0.01, "Bader_charge_e": -0.62}, "emptiest_Mo_site_before_it_was_emptied": {"neighbours_A": {"Mo": [2.73, 2.73, 2.73, 2.73, 2.73, 2.73, 2.73, 2.73, 3.15, 3.15, 3.15, 3.15, 3.15, 3.15]}, "next_atom_beyond_those_A": 4.46, "Voronoi_volume_A3": 15.6}, "nearest_atom_to_that_site_now_A": 2.71, "Si_to_that_A": 3.14, "over_the_lowest_form_eV": {"r²SCAN": 0.19}}], "lowest_form_over_the_lowest_state_of_Si_here_eV": {"r²SCAN": 2.87, "PBEsol": 2.83, "RPBE": 2.6}, "main_hops": [{"hop": 1, "between_forms": ["A", "A"], "atoms_that_move_A": [["Si", 2.51]], "Si_at_the_top": {"neighbours_A": {"Mo": [2.61, 2.61, 2.61, 2.61, 2.61, 2.61]}, "next_atom_beyond_those_A": 3.41, "Voronoi_volume_A3": 18.9, "Bader_charge_e": -0.37}, "top_over_its_two_ends_eV": {"r²SCAN": [0.58, 0.58]}, "top_over_the_lowest_form_eV": {"r²SCAN": 0.58}}, {"hop": 2, "between_forms": ["A", "B"], "atoms_that_move_A": [["Mo", 2.66]], "Mo_at_the_top": {"neighbours_A": {"Mo": [2.62, 2.62, 2.69, 2.72, 2.72], "Si": [2.66]}, "next_atom_beyond_those_A": 3.2, "Voronoi_volume_A3": 19.2, "Bader_charge_e": 0.17}, "top_over_its_two_ends_eV": {"r²SCAN": [1.37, 1.17]}, "top_over_the_lowest_form_eV": {"r²SCAN": 1.37}}], "lowest_route_in_any_direction": {"hops_in_a_repeat": 5, "repeat_A": 2.74, "highest_hop": 2, "migration_barrier_eV": {"r²SCAN": 1.37, "PBEsol": 1.24, "RPBE": 1.19}}}, {"defect": "Si as an interstitial, or on a site beside an interstitial Mo atom", "not_calculated": "The learned potential put this defect's forms, and any routes that it found, over 1 eV above another's."}], "at_the_interface": [{"defect": "Si on a site", "searched": {"PET-MAD": {"starts": 27, "forms": 11}, "r²SCAN": {"forms": 1}}, "forms": [{"form": "A", "Si": {"height_A": -3.48, "neighbours_A": {"Mo": [2.44, 2.53, 2.56, 2.69, 2.72, 2.73, 2.74, 2.93, 2.93, 3.14, 3.16]}, "next_atom_beyond_those_A": 3.7, "Voronoi_volume_A3": 15.1, "from_the_nearest_Mo_site_A": 0.34, "Bader_charge_e": -0.57}, "over_the_lowest_form_eV": {"r²SCAN": 0.0}}], "lowest_form_over_the_lowest_state_of_Si_here_eV": {"r²SCAN": 0.0, "PBEsol": 0.0, "RPBE": 0.0}}, {"defect": "Si in place of Mo, with one Mo vacancy", "searched": {"PET-MAD": {"starts": 249, "forms": 236, "paths": 812}, "r²SCAN": {"forms": 32, "paths": 31, "further_tops_looked_at": 23}}, "forms": [{"form": "A", "Si": {"height_A": -3.49, "neighbours_A": {"Mo": [2.43, 2.53, 2.54, 2.71, 2.72, 2.72, 2.74, 2.9, 2.93, 3.11, 3.16]}, "next_atom_beyond_those_A": 3.76, "Voronoi_volume_A3": 15.0, "from_the_nearest_Mo_site_A": 0.39, "Bader_charge_e": -0.58}, "emptiest_Mo_site_before_it_was_emptied": {"height_A": -0.94, "neighbours_A": {"Mo": [2.45, 2.75, 3.0, 3.02, 3.05], "Si": [2.52, 2.62, 2.75], "C": [2.53]}, "next_atom_beyond_those_A": 3.13, "Voronoi_volume_A3": 16.7}, "nearest_atom_to_that_site_now_A": 2.15, "Si_to_that_A": 5.53, "over_the_lowest_form_eV": {"r²SCAN": 0.0}}, {"form": "B", "Si": {"height_A": -3.19, "neighbours_A": {"Mo": [2.56, 2.63, 2.67, 2.69, 2.73, 2.74, 2.79, 2.96, 3.02, 3.03, 3.05, 3.18, 3.22]}, "next_atom_beyond_those_A": 4.07, "Voronoi_volume_A3": 15.5, "from_the_nearest_Mo_site_A": 0.04, "Bader_charge_e": -0.56}, "emptiest_Mo_site_before_it_was_emptied": {"height_A": -0.94, "neighbours_A": {"Mo": [2.46, 2.75, 2.91, 3.08, 3.08], "C": [2.53], "Si": [2.56, 2.59, 2.7]}, "next_atom_beyond_those_A": 3.13, "Voronoi_volume_A3": 16.5}, "nearest_atom_to_that_site_now_A": 2.22, "Si_to_that_A": 5.59, "over_the_lowest_form_eV": {"r²SCAN": 0.81}}, {"form": "C", "Si": {"height_A": -3.42, "neighbours_A": {"Mo": [2.47, 2.57, 2.58, 2.71, 2.71, 2.71, 2.77, 2.91, 2.98, 3.09, 3.14]}, "next_atom_beyond_those_A": 3.76, "Voronoi_volume_A3": 15.4, "from_the_nearest_Mo_site_A": 0.29, "Bader_charge_e": -0.64}, "emptiest_Mo_site_before_it_was_emptied": {"height_A": -0.95, "neighbours_A": {"C": [2.52], "Si": [2.56, 2.63, 2.69], "Mo": [2.6, 2.87, 2.97, 3.0, 3.04, 3.08, 3.13]}, "next_atom_beyond_those_A": 3.25, "Voronoi_volume_A3": 16.7}, "nearest_atom_to_that_site_now_A": 2.39, "Si_to_that_A": 3.52, "over_the_lowest_form_eV": {"r²SCAN": 0.98}}, {"form": "D", "Si": {"height_A": -3.16, "neighbours_A": {"Mo": [2.57, 2.65, 2.67, 2.68, 2.72, 2.75, 2.82, 2.88, 2.99, 3.03, 3.07, 3.2, 3.27]}, "next_atom_beyond_those_A": 3.95, "Voronoi_volume_A3": 15.5, "from_the_nearest_Mo_site_A": 0.03, "Bader_charge_e": -0.54}, "emptiest_Mo_site_before_it_was_emptied": {"height_A": -0.95, "neighbours_A": {"C": [2.52], "Si": [2.58, 2.63, 2.64], "Mo": [2.61, 2.63]}, "next_atom_beyond_those_A": 2.96, "Voronoi_volume_A3": 16.7}, "nearest_atom_to_that_site_now_A": 2.47, "Si_to_that_A": 4.62, "over_the_lowest_form_eV": {"r²SCAN": 1.15}}, {"form": "E", "Si": {"height_A": -3.16, "neighbours_A": {"Mo": [2.6, 2.68, 2.73, 2.77, 2.77, 2.78, 2.84, 2.93, 3.05, 3.1, 3.2, 3.22]}, "next_atom_beyond_those_A": 3.73, "Voronoi_volume_A3": 17.2, "from_the_nearest_Mo_site_A": 0.19, "Bader_charge_e": -0.53}, "emptiest_Mo_site_before_it_was_emptied": {"height_A": -3.2, "neighbours_A": {"Mo": [2.45, 2.66, 2.7, 2.72, 2.75, 2.76, 2.78]}, "next_atom_beyond_those_A": 3.09, "Voronoi_volume_A3": 16.3}, "nearest_atom_to_that_site_now_A": 1.94, "Si_to_that_A": 2.55, "over_the_lowest_form_eV": {"r²SCAN": 1.59}}, {"form": "F", "Si": {"height_A": -3.05, "neighbours_A": {"Mo": [2.66, 2.67, 2.67, 2.68, 2.7, 2.75, 2.88, 2.89, 3.09]}, "next_atom_beyond_those_A": 3.35, "Voronoi_volume_A3": 18.0, "from_the_nearest_Mo_site_A": 0.6, "Bader_charge_e": -0.49}, "emptiest_Mo_site_before_it_was_emptied": {"height_A": -3.16, "neighbours_A": {"Mo": [2.61, 2.66, 2.68, 2.75, 2.75, 2.76, 2.78, 2.87, 3.09, 3.13, 3.16, 3.18, 3.21]}, "next_atom_beyond_those_A": 4.12, "Voronoi_volume_A3": 15.9}, "nearest_atom_to_that_site_now_A": 2.1, "Si_to_that_A": 2.1, "over_the_lowest_form_eV": {"r²SCAN": 2.09}}, {"form": "G", "Si": {"height_A": -3.41, "neighbours_A": {"Mo": [2.46, 2.55, 2.61, 2.7, 2.73, 2.8, 2.89, 3.03, 3.03]}, "next_atom_beyond_those_A": 3.25, "Voronoi_volume_A3": 17.2, "from_the_nearest_Mo_site_A": 0.23, "Bader_charge_e": -0.54}, "emptiest_Mo_site_before_it_was_emptied": {"height_A": -3.15, "neighbours_A": {"Mo": [2.6, 2.69, 2.7, 2.73, 2.76, 2.8, 2.85, 2.91, 3.0, 3.02, 3.16, 3.21, 3.21]}, "next_atom_beyond_those_A": 4.16, "Voronoi_volume_A3": 16.0}, "nearest_atom_to_that_site_now_A": 2.47, "Si_to_that_A": 2.78, "over_the_lowest_form_eV": {"r²SCAN": 2.15}}, {"form": "H", "Si": {"height_A": -3.08, "neighbours_A": {"Mo": [2.66, 2.68, 2.71, 2.73, 2.73, 2.77, 2.88, 2.94, 3.09, 3.1, 3.26, 3.31]}, "next_atom_beyond_those_A": 3.47, "Voronoi_volume_A3": 17.1, "from_the_nearest_Mo_site_A": 0.39, "Bader_charge_e": -0.52}, "emptiest_Mo_site_before_it_was_emptied": {"height_A": -3.16, "neighbours_A": {"Mo": [2.63, 2.66, 2.68, 2.69, 2.76, 2.76, 2.78, 2.97, 2.99, 3.13, 3.19, 3.2, 3.22]}, "next_atom_beyond_those_A": 3.95, "Voronoi_volume_A3": 15.9}, "nearest_atom_to_that_site_now_A": 1.59, "Si_to_that_A": 2.32, "host_atoms_well_off_their_sites": 1, "over_the_lowest_form_eV": {"r²SCAN": 2.38}}], "main_hops": [{"hop": 1, "between_forms": ["G", "E"], "atoms_that_move_A": [["Si", 2.64]], "Si_at_the_top": {"height_A": -3.18, "neighbours_A": {"Mo": [2.48, 2.56, 2.65, 2.8, 2.8, 2.83, 3.0, 3.04]}, "next_atom_beyond_those_A": 3.23, "Voronoi_volume_A3": 18.3, "Bader_charge_e": -0.47}, "top_over_its_two_ends_eV": {"r²SCAN": [0.14, 0.71]}, "top_over_the_lowest_form_eV": {"r²SCAN": 2.3}}, {"hop": 2, "between_forms": ["one that isn't listed", "one that isn't listed"], "atoms_that_move_A": [["Mo", 2.36]], "Mo_at_the_top": {"height_A": -2.97, "neighbours_A": {"Mo": [2.43, 2.74, 2.76, 2.88, 2.97, 3.0], "Si": [2.55]}, "next_atom_beyond_those_A": 3.17, "Voronoi_volume_A3": 18.2, "Bader_charge_e": 0.12}, "top_over_the_lowest_form_eV": {"r²SCAN": 2.38}}, {"hop": 3, "between_forms": ["G", "C"], "atoms_that_move_A": [["Mo", 2.35]], "Mo_at_the_top": {"height_A": -1.65, "neighbours_A": {"Mo": [2.54, 2.74, 3.0, 3.03, 3.08, 3.19, 3.28], "Si": [2.98, 2.98, 3.26], "C": [3.26]}, "next_atom_beyond_those_A": 3.31, "Voronoi_volume_A3": 20.9, "Bader_charge_e": 0.36}, "top_over_its_two_ends_eV": {"r²SCAN": [0.29, 1.46]}, "top_over_the_lowest_form_eV": {"r²SCAN": 2.44}}, {"hop": 4, "between_forms": ["H", "F"], "atoms_that_move_A": [["Si", 1.73], ["Mo", 1.11]], "Si_at_the_top": {"height_A": -3.07, "neighbours_A": {"Mo": [2.62, 2.65, 2.67, 2.7, 2.7, 2.72, 2.75, 2.97, 3.16, 3.24]}, "next_atom_beyond_those_A": 3.33, "Voronoi_volume_A3": 17.3, "Bader_charge_e": -0.52}, "top_over_its_two_ends_eV": {"r²SCAN": [0.09, 0.39]}, "top_over_the_lowest_form_eV": {"r²SCAN": 2.47}}, {"hop": 5, "between_forms": ["one that isn't listed", "D"], "atoms_that_move_A": [["Mo", 1.59]], "Mo_at_the_top": {"height_A": -2.14, "neighbours_A": {"Mo": [2.59, 2.62, 2.75, 2.78, 2.79, 3.08, 3.13], "Si": [3.01, 3.17]}, "next_atom_beyond_those_A": 3.34, "Voronoi_volume_A3": 19.8, "Bader_charge_e": 0.22}, "top_over_the_lowest_form_eV": {"r²SCAN": 2.49}}, {"hop": 6, "between_forms": ["F", "one that isn't listed"], "atoms_that_move_A": [["Mo", 1.12]], "Mo_at_the_top": {"height_A": -1.49, "neighbours_A": {"Mo": [2.51, 2.82, 2.88, 2.92, 2.98, 3.19, 3.25], "Si": [2.72, 3.04, 3.21], "C": [3.13]}, "next_atom_beyond_those_A": 3.29, "Voronoi_volume_A3": 19.5, "Bader_charge_e": 0.31, "moment_muB": 0.71}, "top_over_the_lowest_form_eV": {"r²SCAN": 2.56}}, {"hop": 7, "between_forms": ["B", "D"], "atoms_that_move_A": [["Mo", 3.28]], "Mo_at_the_top": {"height_A": -1.25, "neighbours_A": {"Mo": [2.34], "Si": [2.44]}, "next_atom_beyond_those_A": 2.75, "Voronoi_volume_A3": 18.8, "Bader_charge_e": 0.09}, "top_over_its_two_ends_eV": {"r²SCAN": [1.75, 1.41]}, "top_over_the_lowest_form_eV": {"r²SCAN": 2.56}}], "lowest_route_along_[-111]": {"hops_in_a_repeat": 12, "repeat_A": {"[-111]": 5.46, "[1-12]": 0.0}, "highest_hop": 3, "migration_barrier_eV": {"r²SCAN": 2.44, "PBEsol": 2.22, "RPBE": 2.17}}, "lowest_route_along_[1-12]": {"hops_in_a_repeat": 25, "repeat_A": {"[-111]": 8.19, "[1-12]": 7.72}, "highest_hop": 7, "migration_barrier_eV": {"r²SCAN": 2.56, "PBEsol": 2.66, "RPBE": 2.42}}}, {"defect": "Si as an interstitial, or on a site beside an interstitial Mo atom", "searched": {"PET-MAD": {"starts": 270, "forms": 89, "paths": 1228}, "r²SCAN": {"forms": 15, "paths": 18, "further_tops_looked_at": 29}}, "forms": [{"form": "A", "Si": {"height_A": -1.46, "neighbours_A": {"Mo": [2.38, 2.38, 2.46, 2.49, 2.6, 2.64, 2.81, 2.87], "Si": [2.6]}, "next_atom_beyond_those_A": 3.39, "Voronoi_volume_A3": 13.5, "from_the_nearest_Mo_site_A": 1.69, "Bader_charge_e": -0.45}, "over_the_lowest_form_eV": {"r²SCAN": 0.0}}, {"form": "B", "Si": {"height_A": -1.39, "neighbours_A": {"Mo": [2.35, 2.36, 2.41, 2.47, 2.49, 2.54, 2.91], "Si": [2.51]}, "next_atom_beyond_those_A": 3.37, "Voronoi_volume_A3": 13.1, "from_the_nearest_Mo_site_A": 1.49, "Bader_charge_e": -0.35}, "host_atoms_well_off_their_sites": 1, "over_the_lowest_form_eV": {"r²SCAN": 0.36}}, {"form": "C", "Si": {"height_A": -1.39, "neighbours_A": {"Mo": [2.38, 2.39, 2.47, 2.55, 2.56, 2.68, 2.76], "Si": [2.64]}, "next_atom_beyond_those_A": 3.16, "Voronoi_volume_A3": 13.9, "from_the_nearest_Mo_site_A": 1.53, "Bader_charge_e": -0.41}, "host_atoms_well_off_their_sites": 1, "over_the_lowest_form_eV": {"r²SCAN": 0.49}}, {"form": "D", "Si": {"height_A": -1.37, "neighbours_A": {"Mo": [2.45, 2.53, 2.56, 2.6, 2.63, 2.65], "Si": [2.5]}, "next_atom_beyond_those_A": 2.99, "Voronoi_volume_A3": 15.6, "from_the_nearest_Mo_site_A": 0.91, "Bader_charge_e": -0.41}, "Mo_atom_farthest_off_a_site": {"height_A": -1.38, "neighbours_A": {"Si": [2.44], "Mo": [2.49, 2.54, 2.54, 2.57, 2.73, 2.89, 2.99]}, "next_atom_beyond_those_A": 3.23, "Voronoi_volume_A3": 15.4, "from_the_nearest_Mo_site_A": 1.41}, "Si_to_that_A": 5.25, "host_atoms_well_off_their_sites": 2, "over_the_lowest_form_eV": {"r²SCAN": 1.6}}], "main_hops": [{"hop": 1, "between_forms": ["C", "A"], "atoms_that_move_A": [["Si", 3.11], ["Mo", 1.6]], "Si_at_the_top": {"height_A": -1.47, "neighbours_A": {"Mo": [2.38, 2.39, 2.47, 2.52, 2.63, 2.72, 2.89], "Si": [2.63]}, "next_atom_beyond_those_A": 3.12, "Voronoi_volume_A3": 14.4, "Bader_charge_e": -0.34}, "top_over_its_two_ends_eV": {"r²SCAN": [1.1, 1.6]}, "top_over_the_lowest_form_eV": {"r²SCAN": 1.6}}, {"hop": 2, "between_forms": ["D", "B"], "atoms_that_move_A": [["Mo", 2.47], ["Mo", 2.17], ["Si", 1.63], ["Mo", 1.12], ["Mo", 0.85]], "Si_at_the_top": {"height_A": -1.41, "neighbours_A": {"Mo": [2.37, 2.47, 2.49, 2.54, 2.61, 2.64], "Si": [2.37]}, "next_atom_beyond_those_A": 3.2, "Voronoi_volume_A3": 14.8, "Bader_charge_e": -0.56}, "top_over_its_two_ends_eV": {"r²SCAN": [1.18, 2.42]}, "top_over_the_lowest_form_eV": {"r²SCAN": 2.78}}], "lowest_route_along_[-111]": {"hops_in_a_repeat": 3, "repeat_A": {"[-111]": 5.46, "[1-12]": 0.0}, "highest_hop": 1, "migration_barrier_eV": {"r²SCAN": 1.6, "PBEsol": 1.53, "RPBE": 1.47}}, "lowest_route_along_[1-12]": {"hops_in_a_repeat": 5, "repeat_A": {"[-111]": 2.73, "[1-12]": 7.72}, "highest_hop": 2, "migration_barrier_eV": {"r²SCAN": 2.78, "PBEsol": 2.91, "RPBE": 2.63}}}], "result": {"in the perfect crystal": {"carried_in_r²SCAN_by": "Si in place of Mo, with one Mo vacancy", "activation_energy_eV": {"r²SCAN": 4.24, "PBEsol": 4.08, "RPBE": 3.79}}, "along [-111]": {"carried_in_r²SCAN_by": "Si as an interstitial, or on a site beside an interstitial Mo atom", "activation_energy_eV": {"r²SCAN": 2.55, "PBEsol": 2.71, "RPBE": 2.44}}, "along [1-12]": {"carried_in_r²SCAN_by": "Si in place of Mo, with one Mo vacancy", "activation_energy_eV": {"r²SCAN": 3.43, "PBEsol": 3.62, "RPBE": 3.24}}, "segregation_energy_eV_negative_if_bound": {"r²SCAN": -0.46, "PBEsol": -0.43, "RPBE": -0.45}, "easiest_top_over_the_lowest_state_in_the_perfect_crystal_eV": {"r²SCAN": 2.09, "PBEsol": 2.27, "RPBE": 1.99}, "easiest_direction_less_the_perfect_crystal_eV": {"r²SCAN": -1.69, "PBEsol": -1.37, "RPBE": -1.35}, "agreement": "The methods agree on the sign. In r²SCAN, PBEsol and RPBE the activation energy is lower along the interface. They span 0.34 eV, or 20% of the largest.", "with_the_segregation_energy_counted": {"about": "That difference plus the segregation energy is the change in the activation energy of the flux of Si, while it's dilute and in equilibrium with the perfect crystal. A strongly bound one soon fills its sites, and then gains less.", "easiest_direction_less_the_perfect_crystal_eV": {"r²SCAN": -2.15, "PBEsol": -1.8, "RPBE": -1.8}, "agreement": "The methods agree on the sign. In r²SCAN, PBEsol and RPBE that flux has a lower activation energy along the interface. They span 0.35 eV, or 16% of the largest."}, "log10_rates": {"about": "The common logarithm of (kT/h) exp(−E/kT), per second, with that activation energy as E. The prefactor is assumed, and entropies and correlation are left out, so it may be off by a few powers of ten.", "at_100_C": {"easiest direction": {"r²SCAN": -21.5, "PBEsol": -23.7, "RPBE": -20.1, "spread": 3.6}, "perfect crystal": {"r²SCAN": -44.4, "PBEsol": -42.2, "RPBE": -38.3, "spread": 6.1}}, "at_400_C": {"easiest direction": {"r²SCAN": -5.9, "PBEsol": -7.1, "RPBE": -5.1, "spread": 2.0}, "perfect crystal": {"r²SCAN": -18.6, "PBEsol": -17.4, "RPBE": -15.2, "spread": 3.4}}}}, "structures": {"of": "Si as an interstitial, or on a site beside an interstitial Mo atom, at the interface, relaxed in r²SCAN", "cell_A": [[-2.7286, 7.7175, 0.0], [-10.9142, 0.0, 0.0], [0.1092, -0.5503, 23.1472]], "interface_at_z_A": 11.57, "symbols": "Si Si Si Si Si Si Si Si Si Si C C C C C C C C C C Mo Mo Mo Mo Mo Mo Mo Mo Mo Mo Mo Mo Si Si Si Si Si Si Si Si Si Si C C C C C C C C C C Si Si Si Si Si Si Si Si Si Si C C C C C C C C C C Si Si Si Si Si Si Si Si Si Si C C C C C C C C C C Mo Mo Mo Mo Mo Mo Mo Mo Mo Mo Mo Mo Mo Mo Mo Mo Mo Mo Mo Mo Mo Mo Mo Mo Mo Mo Mo Mo Mo Mo Mo Mo Mo Mo Mo Mo Mo Mo Mo Mo Mo Mo Mo Mo Mo Mo Mo Mo Mo Mo Mo Mo Mo Mo Mo Mo Mo Mo Si", "lowest_form_A": [[2.73, -4.57, 20.08], [2.73, -1.49, 20.02], [5.46, -6.15, 20.09], [5.44, -3.02, 20.08], [8.15, -7.68, 20.03], [8.19, -4.57, 20.08], [8.18, -1.49, 20.02], [10.92, -6.15, 20.09], [10.9, -3.02, 20.08], [2.69, -7.68, 20.03], [3.64, -3.02, 20.58], [6.36, -7.69, 20.55], [6.38, -4.57, 20.77], [6.39, -1.48, 20.67], [9.07, -6.13, 20.8], [9.09, -3.02, 20.58], [11.82, -7.69, 20.55], [11.84, -4.57, 20.77], [0.93, -1.48, 20.67], [3.62, -6.13, 20.8], [1.3, -2.69, 22.59], [3.32, -7.82, 22.62], [2.3, -5.28, 22.69], [4.06, -2.7, 22.7], [6.01, -7.83, 22.69], [5.06, -5.27, 22.64], [6.76, -2.69, 22.59], [8.78, -7.82, 22.62], [7.76, -5.28, 22.69], [9.51, -2.7, 22.7], [11.47, -7.83, 22.69], [10.52, -5.27, 22.64], [2.71, -7.68, 12.62], [2.66, -4.61, 12.55], [2.67, -1.54, 12.55], [5.41, -6.17, 12.58], [5.38, -3.1, 12.64], [8.13, -7.73, 12.53], [8.12, -4.62, 12.53], [8.1, -1.5, 12.56], [10.89, -6.13, 12.54], [10.83, -3.02, 12.54], [3.6, -6.14, 13.2], [3.57, -3.08, 13.22], [6.32, -7.71, 13.18], [6.33, -4.64, 13.19], [6.32, -1.52, 13.21], [9.06, -6.16, 13.12], [9.03, -3.05, 13.15], [11.78, -7.68, 13.17], [11.76, -4.58, 13.17], [0.87, -1.51, 13.2], [0.88, -1.51, 15.08], [3.6, -6.13, 15.08], [3.59, -3.06, 15.09], [6.33, -7.69, 15.07], [6.33, -4.61, 15.08], [6.33, -1.51, 15.08], [9.06, -6.14, 15.04], [9.05, -3.05, 15.05], [11.79, -7.68, 15.06], [11.78, -4.59, 15.06], [4.52, -7.67, 15.66], [4.52, -4.59, 15.68], [4.52, -1.51, 15.68], [7.25, -6.15, 15.66], [7.25, -3.06, 15.66], [9.98, -7.67, 15.66], [9.96, -4.59, 15.65], [9.98, -1.51, 15.66], [12.7, -6.13, 15.66], [1.78, -3.06, 15.67], [1.79, -3.05, 17.56], [4.53, -7.67, 17.56], [4.53, -4.58, 17.58], [4.53, -1.51, 17.57], [7.25, -6.14, 17.57], [7.26, -3.05, 17.56], [9.99, -7.67, 17.55], [9.98, -4.58, 17.56], [9.98, -1.51, 17.56], [12.7, -6.13, 17.57], [2.71, -1.5, 18.12], [5.43, -6.12, 18.18], [5.46, -3.05, 18.17], [8.19, -7.67, 18.15], [8.16, -4.6, 18.18], [8.16, -1.5, 18.12], [10.89, -6.12, 18.18], [10.91, -3.05, 18.17], [2.73, -7.67, 18.15], [2.71, -4.6, 18.18], [11.28, -3.42, 1.7], [10.41, -0.84, 1.71], [12.23, -5.99, 1.67], [3.09, -3.44, 1.66], [2.19, -0.86, 1.7], [4.04, -6.0, 1.7], [5.83, -3.41, 1.7], [4.94, -0.85, 1.71], [6.78, -5.98, 1.67], [8.55, -3.43, 1.66], [7.64, -0.86, 1.7], [9.49, -6.0, 1.71], [10.39, -4.7, 3.9], [9.48, -2.13, 3.92], [11.3, -7.28, 3.91], [2.2, -4.7, 3.9], [1.3, -2.14, 3.9], [3.11, -7.28, 3.9], [4.93, -4.71, 3.89], [4.03, -2.12, 3.92], [5.84, -7.28, 3.92], [7.66, -4.71, 3.91], [6.76, -2.14, 3.9], [8.57, -7.27, 3.9], [9.45, -5.97, 6.12], [8.6, -3.43, 6.13], [7.66, -0.84, 6.09], [12.22, -5.97, 6.09], [11.3, -3.42, 6.14], [10.41, -0.85, 6.1], [4.01, -5.96, 6.12], [3.12, -3.43, 6.11], [2.2, -0.83, 6.1], [6.75, -5.97, 6.12], [5.84, -3.42, 6.11], [4.93, -0.84, 6.1], [8.49, -7.31, 8.38], [7.7, -4.7, 8.4], [6.81, -2.19, 8.24], [11.26, -7.21, 8.2], [10.38, -4.68, 8.39], [9.56, -2.06, 8.41], [3.12, -7.27, 8.32], [2.22, -4.73, 8.39], [1.33, -2.19, 8.37], [5.78, -7.2, 8.34], [4.94, -4.66, 8.4], [4.01, -2.08, 8.3], [8.81, -3.04, 10.63], [3.31, -3.14, 10.53], [5.61, -1.95, 10.49], [0.76, -1.42, 10.65], [6.42, -7.83, 10.64], [12.36, -7.24, 10.52], [9.2, -6.17, 10.6], [3.79, -6.05, 10.57], [6.3, -4.62, 10.66], [11.74, -4.47, 10.65], [7.64, -0.77, 10.11]], "top_of_the_easiest_route_A": [[2.73, -4.57, 20.08], [2.73, -1.49, 20.02], [5.46, -6.15, 20.09], [5.44, -3.02, 20.08], [8.15, -7.68, 20.03], [8.19, -4.57, 20.08], [8.18, -1.49, 20.02], [10.92, -6.15, 20.09], [10.9, -3.02, 20.08], [2.69, -7.68, 20.03], [3.64, -3.02, 20.58], [6.36, -7.69, 20.55], [6.38, -4.57, 20.77], [6.39, -1.48, 20.67], [9.07, -6.13, 20.8], [9.09, -3.02, 20.58], [11.82, -7.69, 20.55], [11.84, -4.57, 20.77], [0.93, -1.48, 20.67], [3.62, -6.13, 20.8], [1.3, -2.69, 22.59], [3.32, -7.82, 22.62], [2.3, -5.28, 22.69], [4.06, -2.7, 22.7], [6.01, -7.83, 22.69], [5.06, -5.27, 22.64], [6.76, -2.69, 22.59], [8.78, -7.82, 22.62], [7.76, -5.28, 22.69], [9.51, -2.7, 22.7], [11.47, -7.83, 22.69], [10.52, -5.27, 22.64], [2.64, -7.62, 12.51], [2.64, -4.54, 12.54], [2.73, -1.45, 12.66], [5.38, -6.09, 12.53], [5.34, -3.0, 12.61], [8.12, -7.59, 12.62], [8.06, -4.47, 12.59], [8.06, -1.39, 12.53], [10.81, -6.03, 12.6], [10.85, -2.95, 12.48], [3.56, -6.09, 13.14], [3.57, -3.02, 13.23], [6.32, -7.6, 13.23], [6.27, -4.53, 13.2], [6.28, -1.44, 13.2], [9.01, -6.02, 13.2], [9.02, -2.93, 13.12], [11.75, -7.6, 13.16], [11.74, -4.5, 13.16], [0.85, -1.42, 13.16], [0.86, -1.45, 15.05], [3.58, -6.09, 15.04], [3.58, -3.01, 15.1], [6.31, -7.62, 15.1], [6.3, -4.55, 15.08], [6.31, -1.46, 15.08], [9.02, -6.06, 15.08], [9.04, -2.98, 15.03], [11.76, -7.62, 15.06], [11.76, -4.53, 15.05], [4.5, -7.63, 15.66], [4.49, -4.56, 15.68], [4.5, -1.46, 15.68], [7.22, -6.08, 15.7], [7.23, -3.01, 15.65], [9.95, -7.62, 15.66], [9.95, -4.53, 15.66], [9.96, -1.45, 15.65], [12.68, -6.08, 15.66], [1.77, -3.0, 15.66], [1.78, -3.02, 17.56], [4.52, -7.64, 17.55], [4.51, -4.56, 17.58], [4.52, -1.48, 17.57], [7.24, -6.1, 17.58], [7.25, -3.02, 17.55], [9.98, -7.64, 17.55], [9.97, -4.55, 17.57], [9.97, -1.48, 17.56], [12.69, -6.1, 17.56], [2.7, -1.48, 18.12], [5.42, -6.1, 18.19], [5.45, -3.03, 18.17], [8.18, -7.64, 18.16], [8.16, -4.57, 18.18], [8.16, -1.48, 18.12], [10.88, -6.09, 18.18], [10.9, -3.02, 18.17], [2.72, -7.64, 18.15], [2.69, -4.57, 18.18], [11.29, -3.44, 1.7], [10.41, -0.87, 1.71], [12.24, -6.01, 1.67], [3.1, -3.46, 1.66], [2.2, -0.89, 1.7], [4.05, -6.02, 1.7], [5.83, -3.44, 1.7], [4.95, -0.87, 1.71], [6.78, -6.01, 1.68], [8.56, -3.46, 1.66], [7.64, -0.89, 1.7], [9.49, -6.03, 1.71], [10.4, -4.76, 3.89], [9.48, -2.18, 3.9], [11.31, -7.34, 3.9], [2.23, -4.76, 3.9], [1.32, -2.2, 3.89], [3.13, -7.33, 3.89], [4.95, -4.75, 3.9], [4.04, -2.17, 3.93], [5.86, -7.34, 3.93], [7.66, -4.76, 3.91], [6.76, -2.19, 3.91], [8.57, -7.33, 3.91], [9.48, -6.06, 6.14], [8.59, -3.52, 6.11], [7.65, -0.92, 6.07], [12.23, -6.04, 6.06], [11.32, -3.52, 6.1], [10.44, -0.94, 6.03], [4.04, -6.04, 6.1], [3.14, -3.49, 6.14], [2.22, -0.92, 6.1], [6.77, -6.05, 6.14], [5.85, -3.48, 6.16], [4.96, -0.91, 6.16], [8.57, -7.37, 8.46], [7.69, -4.78, 8.42], [6.82, -2.26, 8.42], [11.4, -7.4, 8.12], [10.42, -4.86, 8.45], [9.5, -2.27, 8.2], [3.15, -7.34, 8.22], [2.27, -4.79, 8.4], [1.3, -2.33, 8.32], [5.76, -7.34, 8.36], [4.94, -4.77, 8.39], [4.08, -2.13, 8.42], [8.88, -2.98, 10.6], [3.53, -3.19, 10.6], [6.08, -1.45, 10.7], [1.5, -1.44, 10.59], [6.54, -7.66, 10.65], [10.87, -7.29, 10.46], [8.79, -5.89, 10.66], [3.62, -6.14, 10.63], [6.22, -4.46, 10.66], [11.75, -4.41, 10.66], [2.01, -8.47, 10.1]]}, "notes_on_the_results": {"doubts": ["For Si as an interstitial, or on a site beside an interstitial Mo atom, at the interface: in this narrow cell it can travel through its periodic image, by a closed row of displaced atoms or by leaving a part of itself behind, which is no lone defect's route. Such forms, and the hops whose proposed paths do so, were set aside. ", "For Si as an interstitial, or on a site beside an interstitial Mo atom, at the interface: its highest hop along [1-12] moves 5 atoms at once, by 8.2 Å in all, in a cell only 8.2 Å wide, so its barrier may depend on that width."]}, "run_times": ["search for forms and paths on the learned potential PET-MAD, 41 runs (127 to 151 atoms): 3 to 3,195 s each on 8 vCPUs (AMD EPYC, Intel Xeon).", "search for forms and paths on the learned potential PET-MAD, 3 runs (149 to 151 atoms): 1,788 to 5,245 s each on 16 vCPUs (AMD EPYC, Intel Xeon).", "force constants on the learned potential PET-MAD, from which DFT's optimiser starts, 41 runs (149 to 151 atoms): 30 to 256 s each on 8 vCPUs (AMD EPYC, Intel Xeon).", "r²SCAN relaxations of forms, paths and saddles in the DFT code, 49 runs (149 to 151 atoms): 13 to 341 s each on one H100.", "r²SCAN single point, with a search for lower electronic states, in the DFT code, 27 runs (127 to 151 atoms): 33 to 50 s each on one H100.", "PBEsol stresses of the perfect crystal, for its lattice, in the DFT code (1 atoms): 5 s on 16 vCPUs (AMD EPYC).", "PBEsol single point, with a search for lower electronic states, in the DFT code, 9 runs (128 to 151 atoms): 19 to 25 s each on one H100.", "RPBE stresses of the perfect crystal, for its lattice, in the DFT code (1 atoms): 4 s on 16 vCPUs (AMD EPYC).", "RPBE single point, with a search for lower electronic states, in the DFT code, 9 runs (128 to 151 atoms): 17 to 30 s each on one H100.", "r²SCAN single point, with a search for lower electronic states, in the DFT code (150 atoms): 35 s on one H200.", "PBEsol single point, with a search for lower electronic states, in the DFT code, 2 runs (128 to 150 atoms): 23 to 24 s each on one H200.", "RPBE single point, with a search for lower electronic states, in the DFT code, 2 runs (128 to 150 atoms): 18 to 21 s each on one H200.", "r²SCAN relaxations of forms, paths and saddles in the DFT code, 5 runs (127 to 128 atoms): 366 to 999 s each on 8 vCPUs (AMD EPYC, Intel Xeon).", "PBEsol single point, with a search for lower electronic states, in the DFT code, 2 runs (127 atoms): 166 to 485 s each on 16 vCPUs (AMD EPYC, Intel Xeon Platinum 8488C).", "RPBE single point, with a search for lower electronic states, in the DFT code, 2 runs (127 atoms): 217 to 291 s each on 16 vCPUs (AMD EPYC 9755, Intel Xeon).", "r²SCAN single point, with a search for lower electronic states, in the DFT code (128 atoms): 265 s on 16 vCPUs (AMD EPYC)."]}